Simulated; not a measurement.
{"formula": "Co3Ir2", "space_group": "C2/m", "property": "shifts of the vibrations at Γ with pressure", "method": {"name": "harmonic modes at Γ, from force constants by displacements in r²SCAN, in cells with 2% less and more volume, with the shape and atoms relaxed, in the same magnetic order", "program": "The DFT code, with our own scripts for the modes and their slopes", "known_error": "In our only test on a metal, Sb, the slope was nearly twice the measured one, while in 14 insulators without moments, half of 62 measured slopes, all under 10 cm⁻¹ per GPa, were met within 0.4."}, "notes": ["A Grüneisen parameter is −d ln ν/d ln V, and a slope is that times the frequency over the bulk modulus, both at zero pressure and 0 K.", "In our tests, two codes' Grüneisen parameters differed by up to 0.15 for lines above 170 cm⁻¹, and mostly by up to 0.4 for those from 90 to 150, and none under 90 was compared. For a line near 90 cm⁻¹ that pressure softens fast, they were −5.9 and −4.4.", "In our tests on 20 non-magnetic metals in r²SCAN, 1.5 times the k-points along each axis changed the highest line's Grüneisen parameter by 3% or less in 18, and by 10 and 14% in the other two.", "The cell's angles change too, so the axes' changes needn't add up to the volume's.", "The k-points can move a metal's low modes far: in our tests a denser mesh raised one by half in one metal, and made a large imaginary one real in another.", "The values leave out spin–orbit coupling.", "The remaining notes are on the crystal's structure and ground state.", "r²SCAN puts the magnetic metals Cr, Fe and Co too low in energy beside many of their compounds, so one that has been made can seem unstable, most of all where that element is among its competing phases.", "r²SCAN can give a metal moments that are too large, or that the real one lacks, and can choose the wrong order."], "caution": "Some of these results are doubtful; see the notes after them.", "structure": {"cell": {"a": 8.218, "b": 3.664, "c": 5.811, "beta": 134.43}, "sites": [["Co", "2a", 0, 0, 0], ["Co", "4i", 0.2032, 0, 0.5991], ["Ir", "4i", 0.4037, 0, 0.2041]], "relaxed_in": "r²SCAN", "starting_structure": "a calculated one from the Alexandria database"}, "values": {"highest_mode_slope_cm-1_per_GPa": 1.7, "highest_mode_gruneisen_parameter": 1.54, "least_gruneisen_parameter_of_modes_from_50_cm-1": -1.2, "modes": [{"frequency_cm-1": 109, "symmetry": "Ag", "allowed_in": "Raman", "gruneisen_parameter": -1.2, "slope_cm-1_per_GPa": -0.6, "kinetic_energy_and_motion": "Ir 92%"}, {"frequency_cm-1": 136, "symmetry": "Bg", "allowed_in": "Raman", "gruneisen_parameter": 1.4, "slope_cm-1_per_GPa": 0.9, "kinetic_energy_and_motion": "Ir 100%"}, {"frequency_cm-1": 149, "symmetry": "Bu", "allowed_in": "infrared", "gruneisen_parameter": 0.3, "slope_cm-1_per_GPa": 0.2, "kinetic_energy_and_motion": "Co 75%, Ir 25%"}, {"frequency_cm-1": 172, "symmetry": "Ag", "allowed_in": "Raman", "gruneisen_parameter": 1.1, "slope_cm-1_per_GPa": 0.9, "kinetic_energy_and_motion": "Ir 81%, Co 19%"}, {"frequency_cm-1": 179, "symmetry": "Au", "allowed_in": "infrared", "gruneisen_parameter": 1.95, "slope_cm-1_per_GPa": 1.7, "kinetic_energy_and_motion": "Co 69%, Ir 31%"}, {"frequency_cm-1": 184, "symmetry": "Bu", "allowed_in": "infrared", "gruneisen_parameter": 1.11, "slope_cm-1_per_GPa": 1.0, "kinetic_energy_and_motion": "Co 81%, Ir 19%"}, {"frequency_cm-1": 192, "symmetry": "Ag", "allowed_in": "Raman", "gruneisen_parameter": 1.16, "slope_cm-1_per_GPa": 1.1, "kinetic_energy_and_motion": "Co 89%"}, {"frequency_cm-1": 200, "symmetry": "Bu", "allowed_in": "infrared", "gruneisen_parameter": 2.03, "slope_cm-1_per_GPa": 2.0, "kinetic_energy_and_motion": "Co 86%"}, {"frequency_cm-1": 201, "symmetry": "Bg", "allowed_in": "Raman", "gruneisen_parameter": 1.72, "slope_cm-1_per_GPa": 1.7, "kinetic_energy_and_motion": "Co 100%"}, {"frequency_cm-1": 202, "symmetry": "Au", "allowed_in": "infrared", "gruneisen_parameter": 1.78, "slope_cm-1_per_GPa": 1.7, "kinetic_energy_and_motion": "Co 100%"}, {"frequency_cm-1": 202, "symmetry": "Ag", "allowed_in": "Raman", "gruneisen_parameter": 1.2, "slope_cm-1_per_GPa": 1.2, "kinetic_energy_and_motion": "Co 83%, Ir 17%"}, {"frequency_cm-1": 229, "symmetry": "Bu", "allowed_in": "infrared", "gruneisen_parameter": 1.54, "slope_cm-1_per_GPa": 1.7, "kinetic_energy_and_motion": "Co 95%"}], "bulk_modulus_GPa": 207, "percent_change_of_axes_for_1_percent_of_volume": {"a": 0.37, "b": 0.28, "c": 0.45}}, "ground_state": {"method": "r²SCAN", "program": "dft", "energy_above_hull_meV_per_atom": 68, "magnetic_order": "ferromagnetic"}, "notes_on_the_results": {"notes": ["If it's really a metal, free electrons largely hide the infrared lines.", "A separate calculation of its harmonic spectrum, by frozen waves, found no imaginary mode at its own wavevectors."]}, "run_times": {"this_property": ["r²SCAN relaxation in a fixed cell, 9 runs (5 atoms, 1,372 k-points, spin-polarised): from 20 s (2 steps) to 67 s (4 steps) on 16 vCPUs, summing to 4.8 min.", "r²SCAN finite-difference Γ-point phonons with their ground state, 3 runs (5 atoms, 1,372 k-points, spin-polarised): 6.3 to 14 min each on 16 vCPUs (Intel Xeon), summing to 28 min.", "Together these used 8.8 vCPU-hours."]}}